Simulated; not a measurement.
{"formula": "Cu2NiSn", "space_group": "Fm-3m", "property": "relaxed structure and ground state", "method": {"name": "PBEsol", "program": "dft", "in_general": "The crystal is relaxed with density functional theory in a plane-wave PAW code, using PBEsol, a GGA functional, with spin. DFT starts from a learned potential's guess (PET-MAD or PET-OMat) where that lies near the starting structure, and from the starting structure too where the guess goes far. A few collinear magnetic orders are tried wherever a moment survives, and the relaxation keeps the starting symmetry unless such an order lowers it. All this is at 0 K, for perfectly ordered crystals, without zero-point energy, spin–orbit coupling, a Hubbard U or long-range dispersion forces."}, "values": {"volume_Å3_per_atom": 13.33, "density_g_per_cm3": 9.49, "formation_energy_eV_per_atom": 0.022, "band_gap_eV": 0.0, "magnetic_order": "none"}, "structure": {"cell": {"a": 5.974}, "sites": [["Cu", "8c", 0.25, 0.25, 0.25], ["Ni", "4a", 0, 0, 0], ["Sn", "4b", 0.5, 0.5, 0.5]], "relaxed_in": "PBEsol", "starting_structure": "a calculated one from the Materials Project", "before_relaxation": {"space_group": "Fm-3m", "cell": {"a": 6.051}, "sites": [["Cu", "8c", 0.25, 0.25, 0.25], ["Ni", "4a", 0, 0, 0], ["Sn", "4b", 0.5, 0.5, 0.5]]}}, "notes_on_the_results": {"notes": ["Relaxed Cu₂NiSn: space group Fm-3m, 4 atoms in the primitive cell, 13.33 Å³ per atom, 9.49 g/cm³", "Neighbours: Cu has 4 Ni at 2.59 Å, 4 Sn at 2.59 Å and 6 Cu at 2.99 Å. Ni has 8 Cu at 2.59 Å and 6 Sn at 2.99 Å. Sn has 8 Cu at 2.59 Å and 6 Ni at 2.99 Å.", "Formation energy: 0.022 eV per atom, from fcc Cu (space group Fm-3m), ferromagnetic fcc Ni (space group Fm-3m) and white Sn (space group I4_1/amd; PBEsol puts this form 26 meV per atom lower than grey Sn).", "Magnetism: no moments. No lower state came from starting with parallel or opposed spins.", "Band gap (PBEsol): none, so it is a metal. The density of states at the Fermi level, averaged over about 0.1 eV, is 0.42 per eV per atom."]}, "run_times": {"this_calculation": ["The learned potential PET-OMat, first guess at the structure, which DFT may not use (4 atoms): 7 s on 4 vCPUs (Intel Xeon).", "PBEsol single point, 8 runs: from 3 s (4 atoms, 6×6×6 k-mesh, spin-polarised) to 11 s (8 atoms, 432 k-points, spin-polarised, light settings) on 4 vCPUs (AMD EPYC), summing to 41 s.", "PBEsol relaxation, 2 runs (4 atoms): 3 s (9×9×9 k-mesh, 4 steps) and 10 s (16×16×16 k-mesh, 5 steps) on 4 vCPUs (AMD EPYC).", "PBEsol single point with band energies (4 atoms, 9×9×9 k-mesh, bands at 145 k-points): 3 s on 4 vCPUs (AMD EPYC).", "Together these used 4.3 vCPU-minutes."]}}